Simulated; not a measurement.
{"formula": "BaAuAs", "space_group": "P6_3/mmc", "property": "surface energy and work function", "of": {"face": "(1 0 -1 2)", "termination": "AuAs, with 2 Ba at 0.50 Å beneath it as cut"}, "method": {"name": "r²SCAN+rVV10 on a slab", "program": "dft", "known_error": "In our r²SCAN tests, work functions were 0.2 eV too low on average and up to 0.7 (37 faces of 16 crystals), and five elements' mean surface energies within 21% of measurement; compounds' are untested."}, "notes": ["The surface stress is rough: in our test on one face of a metal, it went from 0.8 to 1.9 N/m with the mesh and the thickness.", "The cut breaks 11.0 Ba–As (3.47 Å), 11.0 Ba–Au (3.47 Å) and 3.7 Au–As (2.63 Å) bonds per nm², for the two new faces together.", "The slab is bare and stoichiometric. A learned potential (PET-OMat) chose its cut and starting positions, from which r²SCAN+rVV10 relaxed it. A reconstruction may have been missed, and no other thickness was tried.", "The values leave out spin–orbit coupling."], "caution": "Some of these results are doubtful; see the notes after them.", "structure": {"cell": {"a": 4.553, "c": 9.032}, "sites": [["Ba", "2a", 0, 0, 0], ["Au", "2c", "1/3", "2/3", 0.25], ["As", "2d", "1/3", "2/3", 0.75]], "relaxed_in": "r²SCAN+rVV10", "starting_structure": "a calculated one from the Materials Project", "slab": {"atoms": 30, "thickness_A": 14.9, "surface_cell": {"a": 4.55, "b": 11.99, "gamma": 90.0}}}, "values": {"surface_energy_J_per_m2": 0.77, "work_function_eV": 3.13, "tensile_surface_stress_averaged_over_directions_N_per_m": 0.2, "outer_atoms_move_out_from_slab_middle_A": {"Au": -0.28, "As": -0.12}}, "ground_state": {"method": "r²SCAN+rVV10", "program": "dft", "energy_above_hull_meV_per_atom": 0, "magnetic_order": "none"}, "notes_on_the_results": {"notes": ["Those differ slightly, which adds to the error of any difference between the runs, and can by itself fail a check."]}, "run_times": {"this_property": ["The learned potential PET-OMat, first guess at the structure, which DFT may not use (6 atoms): 9 s on 4 vCPUs (AMD EPYC).", "The learned potential PET-OMat, screening and relaxations of candidate slabs, 3 runs (at most 112 atoms): from 23 s (1 face) to 3.0 min (13 faces) on 16 vCPUs (AMD EPYC), summing to 4.0 min.", "r²SCAN+rVV10 relaxation in a fixed cell, 4 runs (cell with vacuum): from 79 s (24 atoms, 40 k-points, 5 steps) to 2.8 min (30 atoms, 32 k-points, 6 steps) on 16 vCPUs (Intel Xeon), summing to 6.9 min.", "r²SCAN+rVV10 single point, 4 runs: from 38 s (12 atoms, 672 k-points) to 77 s (30 atoms, 60 k-points, cell with vacuum) on 16 vCPUs (Intel Xeon), summing to 4.0 min.", "r²SCAN+rVV10 single point, 2 runs (6 atoms): 41 s (1,224 k-points) and 67 s (1,320 k-points) on 4 vCPUs (AMD EPYC).", "r²SCAN+rVV10 single point (24 atoms, 84 k-points, cell with vacuum): 1.9 min on 16 vCPUs (Intel Xeon).", "Together these used 4.6 vCPU-hours.", "These runs were for 4 cuts of its faces together."]}}